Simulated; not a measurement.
{"formula": "Ti6OS2", "space_group": "C2/m", "property": "plasma frequency and Fermi velocity", "method": {"name": "r²SCAN", "program": "The DFT code and BoltzTraP2 26.3.1", "known_error": "In our tests on 28 metals, its plasma frequencies missed the measured ones by 13% in the median and were mostly too high, most of all in the magnets Fe and FeSn, at 1.7 and 2.6 times the measured."}, "notes": ["BoltzTraP2 interpolated the bands from 9947 irreducible k-points. The sums over the Fermi surface are at 300 K, without spin–orbit coupling. The plasma frequency is Drude's, unscreened. All electrons are taken to have one mean free path λ, which isn't calculated. Correlations that make electrons heavier are left out."], "values": {"plasma_frequency_eV": 2.25, "rms_fermi_velocity_1e5_m_per_s": 2.41, "resistivity_times_mean_free_path_1e-16_ohm_m2": 25.7, "lowest_plasma_frequency_eV": 2.2, "highest_plasma_frequency_eV": 2.32, "resistivity_times_mean_free_path_along_best_axis_1e-16_ohm_m2": 23.9, "resistivity_times_mean_free_path_along_worst_axis_1e-16_ohm_m2": 28.5}, "structure": {"cell": {"a": 10.08, "b": 3.226, "c": 7.5, "beta": 91.87}, "sites": [["Ti", "4i", 0.0541, 0, 0.7356], ["Ti", "4i", 0.3553, 0, 0.5646], ["Ti", "4i", 0.3609, 0, 0.9476], ["O", "2a", 0, 0, 0], ["S", "4i", 0.259, 0, 0.2489]], "relaxed_in": "r²SCAN", "starting_structure": "a calculated one from the Alexandria database"}, "ground_state": {"method": "r²SCAN", "program": "dft", "energy_above_hull_meV_per_atom": 63, "magnetic_order": "none"}, "notes_on_the_results": {"notes": ["The plasma frequency is 2.32 eV at 6° from [10−1], 2.22 along b and 2.20 at 10° from [101], with a root mean square of 2.25. On their own k-mesh, these sums have 0.45 states per eV and atom at the Fermi level.", "The resistivity times λ is 23.9 × 10⁻¹⁶ Ω m² at 12° from [10−1], 25.2 along b and 28.5 at 24° from the normal to the ab plane, with a harmonic mean of 25.7."]}, "run_times": {"this_property": ["r²SCAN single point with band energies, 13 runs (9 atoms, 384 k-points): from 10 s (bands at 473 k-points) to 46 s (bands at 2,486 k-points) on 16 vCPUs (Intel Xeon), summing to 4.9 min.", "BoltzTraP2, band interpolation and Boltzmann transport, 3 runs (9 atoms, 7 bands): from 3 s (473 irreducible k-points) to 7 s (1,226 irreducible k-points) on 4 vCPUs (AMD EPYC), summing to 14 s.", "BoltzTraP2, band interpolation and Boltzmann transport, 2 runs (9 atoms, 7 bands): 29 s (3,553 irreducible k-points) and 4.6 min (9,947 irreducible k-points) on 32 vCPUs (AMD EPYC).", "Together these used 4.0 vCPU-hours."]}}